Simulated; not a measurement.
{"series": "Ions by the loss of NO from MCp(CO)(NO), in the gas", "what_changes": "the central atom, M", "about": "These values are gathered from the members' own records, and the series may have further members that aren't given here. A pair of members is compared in the methods that have both. The methods disagree on it if two put it in opposite orders, each by more than any stated margin, and it's otherwise too close to tell if one is within that margin. Signs are counted likewise. A percentage is null where the mean size is within the margin. Agreement between methods doesn't show that they're right.", "quantities": [{"quantity": "the threshold at 0 K of dissociative attachment, with the electron on what is lost, in eV", "methods_and_checks": ["A threshold is the least energy that an electron has to bring for the parts at rest, with no barrier or resonance calculated, and a negative one means that the step gives out energy. Single points in PySCF, in a triple-zeta basis with diffuse functions (quadruple zeta for CCSD(T)), on ωB97X-D3(BJ) structures, with a shared spin–orbit shift and, unless the value is vertical, zero-point energy. A member may never have been made. Each ion has the lowest form that any start reached. Other isomers weren't searched for, and may lie lower. Thresholds of attachment aren't checked against measurements."], "members": [{"member": "e⁻ + CrCp(CO)(NO) → CrCp(CO) + NO⁻", "note": "In ωB97M-V, CrCp(CO)(NO) is a mixture of spins (⟨S²⟩ is 2.82, against 2.00 for a pure triplet), and no energy is corrected for that.", "ωB97M-V": 1.65, "PBE0-D3(BJ)": 1.76, "r²SCAN-D4": 2.15, "B2GP-PLYP-D3(BJ)": 1.37}, {"member": "e⁻ + MoCp(CO)(NO) → MoCp(CO) + NO⁻", "note": "The sextet of MoCp(CO) lies too close to its doublet to be sure of its spin. In the reference determinant of B2GP-PLYP-D3(BJ), MoCp(CO) is a mixture of spins (⟨S²⟩ is 0.91, against 0.75 for a pure doublet), which makes B2GP-PLYP-D3(BJ) less sure.", "ωB97M-V": 2.88, "PBE0-D3(BJ)": 3.13, "r²SCAN-D4": 3.43, "B2GP-PLYP-D3(BJ)": 3.84}, {"member": "e⁻ + WCp(CO)(NO) → WCp(CO) + NO⁻", "note": "The methods disagree on the spin of WCp(CO): the doublet is lower in B2GP-PLYP-D3(BJ), by up to 0.29 eV. The relaxed WCp(CO) is taken as the sextet in every method. The double hybrid lies 0.66 eV outside the other functionals' range for this value. Either side may be wrong, as where one determinant describes a species badly. Its own record has more doubts.", "ωB97M-V": 3.48, "PBE0-D3(BJ)": 3.74, "r²SCAN-D4": 3.98, "B2GP-PLYP-D3(BJ)": 4.64}], "agreement": {"margin": 0.05, "all methods": {"on_each_member's_sign": {"agree": 3, "disagree": 0}, "on_each_pair's_order": {"agree": 3, "disagree": 0}}, "PBE0-D3(BJ) against ωB97M-V": {"on_each_member's_sign": {"agree": 3, "disagree": 0}, "on_each_pair's_order": {"agree": 3, "disagree": 0}, "mean_difference": 0.207, "mean_absolute_difference_as_percent_of_the_mean_size": 7.7, "mean_absolute_difference_in_changes_between_members_as_percent_of_their_mean_size": 8.2}, "r²SCAN-D4 against ωB97M-V": {"on_each_member's_sign": {"agree": 3, "disagree": 0}, "on_each_pair's_order": {"agree": 3, "disagree": 0}, "mean_difference": 0.517, "mean_absolute_difference_as_percent_of_the_mean_size": 19.4, "mean_absolute_difference_in_changes_between_members_as_percent_of_their_mean_size": 2.7}, "B2GP-PLYP-D3(BJ) against ωB97M-V": {"on_each_member's_sign": {"agree": 3, "disagree": 0}, "on_each_pair's_order": {"agree": 3, "disagree": 0}, "mean_difference": 0.613, "mean_absolute_difference_as_percent_of_the_mean_size": 30.0, "mean_absolute_difference_in_changes_between_members_as_percent_of_their_mean_size": 78.7}}}, {"quantity": "the threshold at 0 K of dissociative ionisation, in eV", "methods_and_checks": ["A threshold is the least energy that an electron has to bring for the parts at rest, with no barrier or resonance calculated, and a negative one means that the step gives out energy. Single points in PySCF, in a triple-zeta basis with diffuse functions (quadruple zeta for CCSD(T)), on ωB97X-D3(BJ) structures, with a shared spin–orbit shift and, unless the value is vertical, zero-point energy. A member may never have been made. Each ion has the lowest form that any start reached. Other isomers weren't searched for, and may lie lower. The check that follows covers only the members that are marked as within it. On 16 measured thresholds of dissociative ionisation (of halomethanes, three hydrides and three carbonyls), ωB97M-V is off by a mean of 0.25 eV (2.1%), which passes the limit of 3% that was set beforehand, as do its trends."], "members": [{"member": "e⁻ + CrCp(CO)(NO) → CrCp(CO)⁺ + NO + 2 e⁻", "note": "In ωB97M-V, CrCp(CO)(NO) is a mixture of spins (⟨S²⟩ is 2.82, against 2.00 for a pure triplet), and no energy is corrected for that.", "ωB97M-V": 8.45, "PBE0-D3(BJ)": 8.81, "r²SCAN-D4": 9.46, "B2GP-PLYP-D3(BJ)": 8.31}, {"member": "e⁻ + MoCp(CO)(NO) → MoCp(CO)⁺ + NO + 2 e⁻", "note": "ωB97M-V lies 0.39 eV outside the other functionals' range for this value, so the main value is unsure. In smaller compounds of transition metals where it did so, CCSD(T) usually lay towards the others.", "ωB97M-V": 9.34, "PBE0-D3(BJ)": 9.74, "r²SCAN-D4": 10.18, "B2GP-PLYP-D3(BJ)": 10.38}, {"member": "e⁻ + WCp(CO)(NO) → WCp(CO)⁺ + NO + 2 e⁻", "note": "ωB97M-V lies 0.39 eV outside the other functionals' range for this value, so the main value is unsure. In smaller compounds of transition metals where it did so, CCSD(T) usually lay towards the others. The triplet of WCp(CO)(NO) lies too close to its singlet to be sure of its spin.", "ωB97M-V": 10.07, "PBE0-D3(BJ)": 10.47, "r²SCAN-D4": 10.87, "B2GP-PLYP-D3(BJ)": 10.96}], "agreement": {"margin": 0.05, "all methods": {"on_each_member's_sign": {"agree": 3, "disagree": 0}, "on_each_pair's_order": {"agree": 3, "disagree": 0}}, "PBE0-D3(BJ) against ωB97M-V": {"on_each_member's_sign": {"agree": 3, "disagree": 0}, "on_each_pair's_order": {"agree": 3, "disagree": 0}, "mean_difference": 0.387, "mean_absolute_difference_as_percent_of_the_mean_size": 4.2, "mean_absolute_difference_in_changes_between_members_as_percent_of_their_mean_size": 2.5}, "r²SCAN-D4 against ωB97M-V": {"on_each_member's_sign": {"agree": 3, "disagree": 0}, "on_each_pair's_order": {"agree": 3, "disagree": 0}, "mean_difference": 0.883, "mean_absolute_difference_as_percent_of_the_mean_size": 9.5, "mean_absolute_difference_in_changes_between_members_as_percent_of_their_mean_size": 13.0}, "B2GP-PLYP-D3(BJ) against ωB97M-V": {"on_each_member's_sign": {"agree": 3, "disagree": 0}, "on_each_pair's_order": {"agree": 3, "disagree": 0}, "mean_difference": 0.597, "mean_absolute_difference_as_percent_of_the_mean_size": 7.4, "mean_absolute_difference_in_changes_between_members_as_percent_of_their_mean_size": 72.8}}}, {"quantity": "the threshold at 0 K of dissociative attachment, with the electron on what remains, in eV", "methods_and_checks": ["A threshold is the least energy that an electron has to bring for the parts at rest, with no barrier or resonance calculated, and a negative one means that the step gives out energy. Single points in PySCF, in a triple-zeta basis with diffuse functions (quadruple zeta for CCSD(T)), on ωB97X-D3(BJ) structures, with a shared spin–orbit shift and, unless the value is vertical, zero-point energy. A member may never have been made. Each ion has the lowest form that any start reached. Other isomers weren't searched for, and may lie lower. Thresholds of attachment aren't checked against measurements."], "members": [{"member": "e⁻ + CrCp(CO)(NO) → CrCp(CO)⁻ + NO", "note": "In ωB97M-V, CrCp(CO)(NO) is a mixture of spins (⟨S²⟩ is 2.82, against 2.00 for a pure triplet), and no energy is corrected for that. In ωB97M-V, CrCp(CO)⁻ is a mixture of spins (⟨S²⟩ is 6.50, against 6.00 for a pure quintet), and no energy is corrected for that. Its own record has more doubts.", "ωB97M-V": 1.48, "PBE0-D3(BJ)": 1.69, "r²SCAN-D4": 2.09, "B2GP-PLYP-D3(BJ)": 1.33}, {"member": "e⁻ + MoCp(CO)(NO) → MoCp(CO)⁻ + NO", "note": "The methods disagree on the spin of MoCp(CO)⁻: the singlet is lower in B2GP-PLYP-D3(BJ), by up to 0.10 eV. The relaxed MoCp(CO)⁻ is taken as the quintet in every method. ωB97M-V lies 0.33 eV outside the other functionals' range for this value, so the main value is unsure. In smaller compounds of transition metals where it did so, CCSD(T) usually lay towards the others. Its own record has more doubts.", "ωB97M-V": 2.22, "PBE0-D3(BJ)": 2.55, "r²SCAN-D4": 2.82, "B2GP-PLYP-D3(BJ)": 3.26}, {"member": "e⁻ + WCp(CO)(NO) → WCp(CO)⁻ + NO", "note": "The methods disagree on the spin of WCp(CO)⁻: the triplet is lower in r²SCAN-D4, by up to 0.02 eV. The relaxed WCp(CO)⁻ is taken as the singlet in every method. The methods disagree on the spin of WCp(CO)⁻: the quintet is lower in ωB97M-V, by up to 0.07 eV. The relaxed WCp(CO)⁻ is taken as the singlet in every method. Its own record has more doubts.", "ωB97M-V": 2.6, "PBE0-D3(BJ)": 2.9, "r²SCAN-D4": 3.15, "B2GP-PLYP-D3(BJ)": 3.26}], "agreement": {"margin": 0.05, "all methods": {"on_each_member's_sign": {"agree": 3, "disagree": 0}, "on_each_pair's_order": {"agree": 2, "disagree": 0, "too_close_to_tell": 1}}, "PBE0-D3(BJ) against ωB97M-V": {"on_each_member's_sign": {"agree": 3, "disagree": 0}, "on_each_pair's_order": {"agree": 3, "disagree": 0}, "mean_difference": 0.28, "mean_absolute_difference_as_percent_of_the_mean_size": 13.3, "mean_absolute_difference_in_changes_between_members_as_percent_of_their_mean_size": 10.7}, "r²SCAN-D4 against ωB97M-V": {"on_each_member's_sign": {"agree": 3, "disagree": 0}, "on_each_pair's_order": {"agree": 3, "disagree": 0}, "mean_difference": 0.587, "mean_absolute_difference_as_percent_of_the_mean_size": 27.9, "mean_absolute_difference_in_changes_between_members_as_percent_of_their_mean_size": 5.4}, "B2GP-PLYP-D3(BJ) against ωB97M-V": {"on_each_member's_sign": {"agree": 3, "disagree": 0}, "on_each_pair's_order": {"agree": 2, "disagree": 0, "too_close_to_tell": 1}, "mean_difference": 0.517, "mean_absolute_difference_as_percent_of_the_mean_size": 29.4, "mean_absolute_difference_in_changes_between_members_as_percent_of_their_mean_size": 106.2}}}]}